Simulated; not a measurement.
{"film": "amorphous In–Ga oxide (In:Ga = 2:1)", "defect": "one added H", "series": "Added H atoms in amorphous In–Ga oxide (In:Ga = 2:1), from site to site", "method": "Plane-wave PAW DFT in our DFT code, at the one k-point (¼, ¼, ¼) and at the film's own fixed lattice. r²SCAN found the structures, with the middle of a smooth cutoff at 330 eV in the searches and then at 540 eV. HSE06, DD-PBE0 and HISS are single points at those structures, at 510 eV. DD-PBE0 has 1/ε∞ = 0.259 of exact exchange, by the film's calculated ε∞, and HISS is a double range-separated hybrid. An even number of electrons was relaxed without spin, and then tested for a lower magnetic state in r²SCAN, but in the hybrids only at saddles with a narrow gap. \"HSE06, relaxed\" is no single point, but has each structure converged again in HSE06. At each charge DFT relaxed starting structures about the site, and for a full shell that stayed there a learned potential proposed more. The lowest form at the site was taken, which needn't be the lowest in the cell. Where hops were searched, it then settled, step by step, into any lower minimum that it reaches with its electrons kept, either over less than 0.2 eV or, if that minimum is no hop away, by a way no higher than its lowest hop. Values are for the settled form unless they say otherwise. H was searched throughout one sphere, of radius 3.5 Å about an O, so its forms lie at different places. At +1 it's a hydroxyl. At −1 it was searched as H⁻ on metal, and separately as a hydroxyl beside two electrons that metals trap within 4.2 Å of the H, and a level takes the lower of those in each method unless it says otherwise. That second search mostly began by drawing two metals together as the O between them made way. It had no learned potential, hops or settling, so how fast its form arises is unknown, and charge 0 wasn't started from it. A formation energy has the Fermi level at the conduction edge, counts O from ½O₂ and H from ½H₂ at rest, and has Kumagai and Oba's correction for a charge's images. A level (q/q′) is the Fermi level at which those charges tie. Levels are counted from the same method's conduction edge in the perfect cell, with its atoms at rest, so a negative one is in the gap and a positive one in the band. That edge is at Γ, from a 2×2×2 mesh. Electrons that spread over more than a quarter of the atoms are the band's, and give no value. Atoms' shares and charges, lengths and harmonic wavenumbers are r²SCAN's. A free energy adds the ideal gas and three modes for each atom that comes or goes, and no other change in the film's vibrations or edges. To see whether the glass itself had relaxed, each full shell's form was undone, with any missing O put back in the best of up to 25 holes. A form one hop away wasn't, and may include such a gain. It's the end of one of the lowest few hops, and others may end lower. In, Ga and Zn count as bonded to O within 2.65, 2.35 and 2.5 Å, and to H within 2.45, 2.2 and 2.25. A bond to O is broken or made if it passes that by 0.15 Å on both sides. Coordinates are in Å from the O, the vacant site, the H or the middle of two H.", "film's_making": "The film is modelled by 8 cubic, periodic and stoichiometric cells of 180 atoms, with no surface and no hydrogen of their own. A learned potential cooled each from a melt, at 10 K/ps from 1,900 to 700 K, at no pressure. r²SCAN relaxed the cells to zero pressure, though a cube keeps a shear stress of about 1 GPa, and aged them: it put a vacancy (neutral, and +2) or a proton at each O, or a hydride beside each metal atom, relaxed, undid that and relaxed again, and kept any form that was over 0.04 eV lower with no O–O or metal–metal bond. A wider search can still find lower ones. A sputtered or ALD film isn't made so, and its structure may differ.", "known_errors": "At 34 sites r²SCAN's search was repeated with twice the effort and another seed. Of their 60 forms, 49 kept their energy within 0.05 eV. Seven came out lower, by up to 0.4 eV (about 30% of r²SCAN's gap), and four higher, by up to 0.75. Forms in five compositions were relaxed again in cells eight times as large, in r²SCAN at the lower cutoff and with no new search. Some bare vacancies then gave their electrons to the band, and fell by 0.4 to 1.5 eV (30% of r²SCAN's gap or more), so the small cell can hold forms that a film wouldn't. They were all three neutral ones whose filled level lay within 0.3 eV of the conduction edge, three of 13 from there to 0.7, and seven of nine at +1 within 0.6, but none of 13 deeper forms. With electrons kept at the defect, 39 levels moved by 0.05 eV (root mean square; 4% of that gap), and 81 formation energies by 0.06, but 20 others, in which more than five atoms move over 0.5 Å, by 0.18 (15%). At the same structures, 16 r²SCAN levels differed in VASP by 0.04 eV, and 40 formation energies by 0.07 (root mean squares; 3 and 5% of the gap). From each method's conduction edge, 29 levels lay on average 0.57 eV higher in r²SCAN than in the RPA with G₀W₀'s edge, and 0.40 higher in HSE06 (19 and 14% of G₀W₀'s gap). DD-PBE0's and HISS's differed from the RPA's by 2 and 5% of it (root mean squares), though their gaps are 17% wider. Those tests were made before the hydroxyl was searched at −1. With about twice the starts its energy stayed within 0.05 eV at 17 of 24 sites, fell at six, by up to 0.3 eV (about 25% of r²SCAN's gap), and rose at one, by 0.4. A site then also starts from the whole cell's other minima, which lowered about one in eight, by a median of 0.3 eV and up to 1.2. Others may be missed by as much. In cells eight times as large, 20 forms with two electrons trapped beside one H were relaxed again too. Five of the nine whose filled level lay over r²SCAN's conduction edge or within 0.3 eV of it gave them to the band, but none of 11 deeper ones. With their electrons kept, their levels moved by 0.05 eV (root mean square; 3% of r²SCAN's gap). With the hydroxyl, 13 r²SCAN levels differed in VASP by 0.02 eV (2% of the gap), and 11 lay on average 0.57 eV over the RPA's, HSE06's 0.36 over, DD-PBE0's 0.04 under and HISS's 0.06 over (19, 12, 1 and 2% of G₀W₀'s gap). The correction for images puts its whole charge at the H, which by a model of two point charges lowers its level by about 0.02 eV.", "lab_check": "We found no measured thermodynamic level or formation energy of this defect in an amorphous film, so those and their trends with composition are unchecked. r²SCAN and HSE06 make H a shallow donor in crystalline ZnO, In₂O₃ and β-Ga₂O₃, as H or muonium is observed to be, while DD-PBE0 and HISS put its (+1/−1) level 0.3 eV under β-Ga₂O₃'s conduction edge. In dense amorphous InGaZnO₄ each method makes the lowest H⁺ stabler than the lowest H⁻ up to the conduction edge, in all eight cells, and in HSE06 no neutral atom was stable at any of 58 sites, as measured carriers and muons imply. A hydroxyl beside two trapped electrons, which was searched after that check, is stabler than the cell's lowest H⁺ at the edge in one of them in DD-PBE0 and HISS, and in none in r²SCAN or HSE06. With no bar set, H⁻'s filled level there (at the 50 or so sites where it stood out from the valence band) was on average 27% shallower in HSE06 than a measured state that grows with H but may be OH's, and 3 to 6% deeper in HISS and DD-PBE0. Five of hydrogen's harmonic wavenumbers in crystalline ZnO and In₂O₃ were 5.3% from measured ones in r²SCAN (root mean square, with the stretches' anharmonicity taken out), which just misses our bar of 5%. HSE06's gap of amorphous InGaZnO₄ is 21% under measured ones, and DD-PBE0's and HISS's are 8 to 9% over.", "cell": {"atoms": "In48 Ga24 O108", "side_Å": 13.21, "film's_density_g/cm³": 6.44}, "site": "cell 7, site 137, an O that was chosen at random, apart from its cell's others", "cell's_gap_eV": {"r²SCAN": 1.38, "HSE06": 2.38, "DD-PBE0": 3.15, "HISS": 3.3, "HSE06, relaxed": 2.45}, "calculated_static_permittivity_in_the_correction": 14.8, "charges": [{"charge": "+1", "starting_structures": "58, of which 14 went to another place or bonding", "hydrogen_is": "a hydroxyl", "hydrogen": [{"nearest_O_Å": 0.982, "next_O_Å": 1.83, "between_those_O_Å": 2.77, "nearest_O's_metals": "In at 2.10 Å (6 O), In at 2.12 Å (6 O)", "Bader_charge_e": 0.6}], "from_the_chosen_site_Å": 3.83, "film's_change": {"furthest_move": "Ga by 0.80 Å", "move_over_0.5_Å": "1 Ga", "bonds_broken": "1 Ga–O", "bonds_made": "1 Ga–O"}, "atoms_within_3.5_Å_xyz": "H 0.00 0.00 0.00; O -0.16 0.26 0.94; O 0.93 -0.63 -1.45; O -2.00 -0.23 -0.98; In -2.08 1.13 0.83; In 0.09 -1.52 2.04; O 2.05 1.56 -0.19; In 2.51 -0.66 -0.12; O -0.77 -2.59 0.03; In -0.67 -1.77 -2.14; Ga 1.15 2.64 0.97; O 2.19 -1.04 1.88; In 1.19 1.10 -2.61; O -0.63 3.00 0.67; In -2.17 1.30 -2.41", "H's_wavenumbers_cm⁻¹": [3386, 1136, 866], "formation_energy_eV": {"r²SCAN": -1.31, "HSE06": -1.17, "DD-PBE0": -0.84, "HISS": -0.81, "HSE06, relaxed": -1.13}, "of_which_the_images'_correction_in_r²SCAN_eV": 0.09, "to_add_for_a_free_energy_eV": {"for its H, against 0.05 bar of H₂": {"100 °C": 0.45, "250 °C": 0.58}}}, {"charge": "0", "searched_without": "any start from the hydroxyl beside trapped electrons, which with one electron may be a form too, and the lowest", "starting_structures": "2, of which 2 gave electrons to the conduction band", "no_form": "r²SCAN found none here, and the hybrids weren't tried."}, {"charge": "−1", "searched_as": "H⁻ on metal", "starting_structures": "45, of which 15 gave electrons to the conduction band and 3 went to another place or bonding", "hydrogen_is": "H on metal", "hydrogen": [{"nearest_O_Å": 2.49, "its_metals": "In at 1.75 Å (6 O)", "Bader_charge_e": -0.36}], "from_the_chosen_site_Å": 3.35, "film's_change": {"furthest_move": "O by 1.09 Å", "move_over_0.5_Å": "7 O and 2 In", "bonds_broken": "4 In–O", "bonds_made": "3 In–O and 2 Ga–O"}, "atoms_within_3.5_Å_xyz": "H 0.00 0.00 0.00; In 0.36 -1.18 1.24; O 0.47 -0.10 -2.44; O 2.23 0.46 1.14; O -1.89 -0.50 1.66; O -2.25 0.69 -1.05; Ga -0.92 1.05 -2.25; O -0.70 -2.48 -0.74; In -2.47 -1.29 -0.40; In -1.09 1.15 2.60; O 1.81 -2.62 0.69; O 0.65 -0.33 3.25; O -1.90 2.53 1.23; In 0.04 -2.13 -2.66", "H's_wavenumbers_cm⁻¹": [1683, 762, 535], "highest_filled_Kohn–Sham_level_with_over_8%_on_H,_where_near_or_over_the_valence_edge_eV": {"r²SCAN": -0.86, "HSE06": -1.68, "DD-PBE0": -2.44, "HISS": -2.49, "HSE06, relaxed": -1.77}, "formation_energy_eV": {"r²SCAN": 1.81, "HSE06": 1.73, "DD-PBE0": 1.4, "HISS": 1.49, "HSE06, relaxed": 1.65}, "of_which_the_images'_correction_in_r²SCAN_eV": 0.06, "a_lower_form_one_hop_away": {"hop": "H moves among the metals", "barrier_in_r²SCAN_eV": 0.7, "formation_energy_eV": {"r²SCAN": 1.66, "HSE06": 1.39, "DD-PBE0": 1.04, "HISS": 0.87, "HSE06, relaxed": 1.35}}}, {"charge": "−1", "searched_as": "a hydroxyl beside two trapped electrons", "starting_structures": "97, of which 60 gave electrons to the conduction band, 15 went to another place or bonding and 2 trapped their charge elsewhere in the film", "hydrogen_is": "a hydroxyl", "hydrogen": [{"nearest_O_Å": 0.974, "next_O_Å": 1.87, "between_those_O_Å": 2.54, "nearest_O's_metals": "In at 2.19 Å (6 O), In at 2.20 Å (6 O), In at 2.34 Å (4 O)", "Bader_charge_e": 0.6}], "trapped_electrons": {"of_the_highest_filled_level": "Ga with 3 O has 24% (and gains 0.70 e), In with 4 O has 15% (and gains 0.39 e)", "closest_of_those_metals": "Ga–In at 2.64 Å, against 3.25 in the perfect film"}, "from_the_chosen_site_Å": 3.08, "film's_change": {"furthest_move": "O by 1.40 Å", "move_over_0.5_Å": "1 O and 1 In", "bonds_broken": "1 Ga–O", "bonds_made": "1 In–O"}, "atoms_within_3.5_Å_xyz": "H 0.00 0.00 0.00; O -0.42 -0.77 0.42; O 0.11 0.23 -1.86; In -0.40 -1.93 -1.61; Ga -1.27 1.40 -1.79; In 0.25 -0.84 2.50; In -2.61 -0.65 0.41; O -2.39 1.28 -0.35; O 1.69 0.66 2.21; O 2.95 0.28 -0.63; O -1.81 -0.05 2.56; O 1.57 -2.31 1.56; In 1.99 0.99 -2.47; In 3.09 -0.68 1.31", "H's_wavenumbers_cm⁻¹": [3570, 903, 663], "trapped_electrons'_Kohn–Sham_level_eV": {"r²SCAN": -0.31, "HSE06": -0.87, "DD-PBE0": -1.59, "HISS": -1.43, "HSE06, relaxed": -0.98}, "formation_energy_eV": {"r²SCAN": 1.32, "HSE06": 1.2, "DD-PBE0": 0.87, "HISS": 0.98, "HSE06, relaxed": 1.16}, "of_which_the_images'_correction_in_r²SCAN_eV": 0.09, "to_add_for_a_free_energy_eV": {"for its H, against 0.05 bar of H₂": {"100 °C": 0.43}}, "relaxed_at_+1,_in_r²SCAN_at_the_lower_cutoff": {"over_the_form_given_at_+1_eV": 1.33, "film's_furthest_atom_from_its_first_place_Å": 1.16}}], "level_(+1/−1)_from_the_conduction_edge_eV": {"r²SCAN": 1.31, "HSE06": 1.18, "DD-PBE0": 0.85, "HISS": 0.9, "HSE06, relaxed": 1.15}, "that_level_with_each_form_at_−1_eV": {"searched as H⁻ on metal": {"r²SCAN": 1.56, "HSE06": 1.45, "DD-PBE0": 1.12, "HISS": 1.15, "HSE06, relaxed": 1.39}, "searched as a hydroxyl beside two trapped electrons": {"r²SCAN": 1.31, "HSE06": 1.18, "DD-PBE0": 0.85, "HISS": 0.9, "HSE06, relaxed": 1.15}}, "that_level_with_the_lower_forms_one_hop_away_eV": {"r²SCAN": 1.31, "HSE06": 1.18, "DD-PBE0": 0.85, "HISS": 0.84, "HSE06, relaxed": 1.15}, "stable_charge_at_the_conduction_edge,_before_any_hop": {"r²SCAN": "+1", "HSE06": "+1", "DD-PBE0": "+1", "HISS": "+1", "HSE06, relaxed": "+1"}, "those_methods_agree_on_it": true, "notes": ["At charge +1, it settled outside the places or the bonding that were searched, and the values are for where it went.", "In the first form at −1, the film doesn't go back once the defect is undone, but in r²SCAN stays 0.22 eV over where it began."], "note_on_the_runs": "A run of rough relaxations has up to four, with the time of all and the steps of the longest.", "run_times": ["rough r²SCAN relaxations of a search, in our DFT code, 30 runs (180 to 181 atoms): 63 to 722 s each on 8 vCPUs (AMD EPYC).", "relaxations with a learned potential, and not DFT, 2 runs (181 atoms): 4 to 6 s each on one shared H100.", "r²SCAN relaxation and single point, in our DFT code, 5 runs (180 to 181 atoms): 240 to 801 s each on 8 vCPUs (AMD EPYC, Intel Xeon).", "single points in HSE06, DD-PBE0, HISS, with the search for lower states, in our DFT code, 2 runs (181 atoms): 915 to 1,399 s each on 16 vCPUs (AMD EPYC).", "HSE06 relaxation and single point, in our DFT code, 2 runs (181 atoms): 527 to 1,279 s each on 16 vCPUs (AMD EPYC, Intel Xeon).", "r²SCAN force constants by finite differences, in our DFT code, 3 runs (181 atoms): 190 to 653 s each on 8 vCPUs (AMD EPYC, Intel Xeon).", "rough r²SCAN relaxations of a search, in our DFT code, 29 runs (180 to 181 atoms): 185 to 3,138 s each on 4 vCPUs (AMD EPYC, Intel Xeon).", "the molecule H₂ in each method, in our DFT code (2 atoms): 61 s on one H200.", "single points in HSE06, DD-PBE0, HISS, with the search for lower states, in our DFT code (181 atoms): 43 s on one H100.", "HSE06 relaxation and single point, in our DFT code (181 atoms): 37 s on one H100.", "rough r²SCAN relaxations of a search, in our DFT code (180 atoms): 7 s on one H200.", "r²SCAN relaxation and single point, in our DFT code (180 atoms): 15 s on one H200.", "single points in HSE06, DD-PBE0, HISS, with the search for lower states, in our DFT code (180 atoms): 40 s on one H200.", "HSE06 relaxation and single point, in our DFT code (180 atoms): 25 s on one H200.", "single points in r²SCAN, HSE06, DD-PBE0, HISS, with the search for lower states, in our DFT code (180 atoms): 129 s on one H200.", "single points in HSE06, with the search for lower states, in our DFT code (180 atoms): 40 s on one H200."]}